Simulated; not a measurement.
{"formula": "TlIO3", "space_group": "R3m", "property": "band gap under pressure", "method": {"name": "r²SCAN, from cells of slightly less and more volume with the shape and atoms relaxed, at 0 K", "program": "dft", "known_error": "In our tests of r²SCAN on nine mostly stiff crystals without moments, the gap's dE/d ln V was on average 1.0 eV from the measured one and its dE/dP 7 meV per GPa, though a soft crystal's error per GPa can be many times that."}, "notes": ["The slopes leave out spin–orbit coupling, which can change them.", "The remaining notes are on the crystal's structure and ground state.", "The gap in r²SCAN is typically 20 to 30% too narrow, by our tests.", "With spin–orbit coupling a gap in r²SCAN is usually too narrow, so it needn't be nearer the real one than the gap without."], "values": {"gap_slope_with_pressure_meV_per_GPa": -68.9, "gap_slope_with_log_volume_eV": 1.77, "least_direct_gap_slope_with_log_volume_eV": 1.77, "hydrostatic_bulk_modulus_GPa": 25.7}, "structure": {"cell": {"a": 6.311, "c": 8.069}, "sites": [["Tl", "3a", 0, 0, 0], ["I", "3a", 0, 0, 0.4894], ["O", "9b", 0.186, 0.814, 0.2609]], "relaxed_in": "r²SCAN", "starting_structure": "a calculated one from the Materials Project"}, "ground_state": {"method": "r²SCAN", "program": "dft", "energy_above_hull_meV_per_atom": 0, "band_gap_eV": 3.09, "band_gap_with_spin_orbit_eV": 2.84, "magnetic_order": "none"}, "notes_on_the_results": {"notes": ["With 2% less and more volume (steps of 0.02 in ln V), and the shape and atoms relaxed, the pressure changes by +0.56 and −0.47 GPa, which is a bulk modulus of 25.7 GPa. Each 1% of volume changes a by 0.18% and c by 0.64%.", "The r²SCAN gap changes by −37 meV when squeezed and by +34 meV when stretched, so dE/d ln V is 1.77 eV and dE/dP is −68.9 meV per GPa.", "The gap stays direct, so the least direct gap has nearly the same slope."]}, "run_times": {"this_property": ["r²SCAN relaxation in a fixed cell, 7 runs (5 atoms, 500 k-points): from 8 s (1 step) to 24 s (4 steps) on 4 vCPUs (AMD EPYC), summing to 94 s.", "r²SCAN single point with band energies, 3 runs (5 atoms, 108 k-points): from 5 s (bands at 44 k-points) to 7 s (bands at 36 k-points) on 4 vCPUs (AMD EPYC), summing to 18 s.", "Together these used 7.5 vCPU-minutes."]}}